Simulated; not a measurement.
{"formula": "CaBi2Te4", "space_group": "R-3m", "property": "refractive index and optical absorption", "method": {"name": "r²SCAN+rVV10 by independent particles, moved to HSE06's gap, without excitons, local fields, phonons or spin–orbit coupling", "program": "dft", "known_error": "In our test on PbTe, whose gap spin–orbit coupling nearly closes, this method falsely made it a solar cell of 28% efficiency."}, "notes": ["Local fields would lower the index and the absorption most for light polarised perpendicular to its layers. In our tests on four layered semiconductors, that index less the one within the layers was 0.2 to 0.6 too high, so a large birefringence may be half the real one, and a small one many times too small or of the wrong sign. If p, d or f levels of Bi and Te form a band edge, spin–orbit coupling mixes them, which can brighten a weak or forbidden transition, though not one that parity forbids.", "The onsets share the error of HSE06's gap. In our tests on 56 compounds of Tl, Pb or Bi, HSE06 without spin–orbit coupling missed the measured gap by 0.5 eV on average, and was usually too wide.", "The remaining notes are on the crystal's structure and ground state.", "Without spin–orbit coupling, the gap in r²SCAN+rVV10 of a compound of Pb, Bi or Po can be far wider than the real one, as it is in PbTe and Bi₂Te₃.", "With spin–orbit coupling a gap in r²SCAN+rVV10 is usually too narrow, so it needn't be nearer the real one than the gap without."], "caution": "Some of these results are doubtful; see the notes after them.", "structure": {"cell": {"a": 4.423, "c": 42.693}, "sites": [["Ca", "3a", 0, 0, 0], ["Bi", "6c", 0, 0, 0.4251], ["Te", "6c", 0, 0, 0.1311], ["Te", "6c", 0, 0, 0.2898]], "relaxed_in": "r²SCAN+rVV10", "starting_structure": "a calculated one, made by putting other elements into a structure from the Materials Project or the Crystallography Open Database and relaxing it with the learned potential PET-OMat"}, "values": {"refractive_index_at_long_wavelengths": 3.8, "electronic_permittivity": 14.4, "refractive_index_at_589_nm": 5.04, "refractive_index_at_589_nm_by_polarisation": {"across c": 5.26, "along c": 4.66}, "birefringence_at_long_wavelengths": 0.209, "birefringence_at_589_nm": 0.593, "abbe_number": null, "onset_of_direct_absorption_at_1_per_μm_eV": 1.46, "onset_above_band_gap_eV": 0.22, "onset_of_direct_absorption_at_10_per_μm_eV": 1.84, "direct_absorption_at_589_nm_per_μm": 27, "efficiency_of_an_ideal_solar_cell_0.5_μm_thick_by_direct_absorption_percent": 27.3}, "ground_state": {"method": "r²SCAN+rVV10", "program": "dft", "energy_above_hull_meV_per_atom": 23, "magnetic_order": "none"}, "notes_on_the_results": {"notes": ["Spin–orbit coupling takes much of HSE06's gap, so this spectrum, which lacks it, may be far from the real one.", "Every transition is moved up by 0.20 eV, which makes the least direct gap 1.24 eV, as in HSE06. That is also its band gap.", "The transition across r²SCAN+rVV10's least direct gap, at Γ, is weak: its Kane energy 2|p|²/m is 0.44 eV, as a mean over polarisations (0.00 across c and 1.3 along c). The first transition at that point whose mean Kane energy is 1 eV or more lies 0.35 eV higher.", "The polarisations' onsets lie close together: their spread, from where one reaches 1 per μm to where all do, is 0.04 eV.", "Up to 8 eV, the mean ε₂, smoothed, has a peak of 32 at 3.3 eV.", "Light of 589 nm lies above the direct gap, so the index there is the real part of a complex one, which we haven't tested and which can change fast with the wavelength. The mean index doesn't rise from 656 nm to 486, where it is 5.07 and 4.94, so it has no Abbe number.", "Sunlight (AM1.5G) offers 37.9 mA/cm² above the band gap of 1.24 eV, of which a film 500 nm thick on a mirror, with no reflection at its front, absorbs 31.5. With only the radiative loss of a perfect absorber with that gap, a film's efficiency would be 27.3%.", "Spin–orbit coupling, which is left out, narrows the least direct gap by 1.11 eV, and may move the onsets by as much. A solar cell's efficiency could be far from this one.", "Spin–orbit coupling may invert these bands, which would make this spectrum's edge false."]}, "run_times": {"this_property": ["HSE06 single point with band energies (7 atoms, 100 k-points, bands at 3 k-points): 39 s on 16 vCPUs (AMD EPYC).", "r²SCAN+rVV10 single point with independent-particle optics, 2 runs (7 atoms, 100 k-points): 23 s (1 k-point for the optics, 18 empty bands) and 3.2 min (47 empty bands) on 4 vCPUs (AMD EPYC).", "Together these used 25 vCPU-minutes."]}}